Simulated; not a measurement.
{"formula": "Y7C3OI6", "space_group": "Pmma", "property": "electric field gradients and quadrupole couplings", "method": {"name": "r²SCAN+rVV10", "program": "dft", "known_error": "In our tests on 74 crystals, 83 quadrupole couplings of various elements lay typically 10% from the measured ones, and within 25% four times in five, though small ones can be far off."}, "notes": ["The gradients are for atoms at rest. Vzz is the tensor's principal value of largest size. A coupling is the size of eQVzz/h, for the isotope's tabulated quadrupole moment Q (Stone, IAEA, INDC(NDS)-0833, 2021). A site's number counts its element's sites in the structure's order.", "Spin–orbit coupling is left out, which can move the gradients at and beside I. In our tests it moved some heavy elements' by next to nothing, and Bi's in Bi₂Se₃ by over half."], "caution": "Some of these results are doubtful; see the notes after them.", "structure": {"cell": {"a": 22.486, "b": 3.841, "c": 10.833}, "sites": [["Y", "2e", 0.25, 0, 0.0127], ["Y", "4i", 0.0307, 0, 0.1442], ["Y", "4j", 0.1054, 0.5, 0.9318], ["Y", "4j", 0.166, 0.5, 0.2107], ["C", "2b", 0, 0.5, 0], ["C", "4i", 0.1373, 0, 0.0776], ["O", "2f", 0.25, 0.5, 0.1137], ["I", "2e", 0.25, 0, 0.3888], ["I", "2f", 0.25, 0.5, 0.7913], ["I", "4i", 0.0921, 0, 0.7103], ["I", "4j", 0.0593, 0.5, 0.3738]], "relaxed_in": "r²SCAN+rVV10", "starting_structure": "a calculated one from the Materials Project"}, "values": {"sites": {"Y1": {"Vzz_1e21_V_per_m2": 8.35, "asymmetry": 0.58}, "Y2": {"Vzz_1e21_V_per_m2": 2.03, "asymmetry": 0.91}, "Y3": {"Vzz_1e21_V_per_m2": 4.02, "asymmetry": 0.31}, "Y4": {"Vzz_1e21_V_per_m2": -7.84, "asymmetry": 0.87}, "C1": {"Vzz_1e21_V_per_m2": -0.63, "asymmetry": 0.96}, "C2": {"Vzz_1e21_V_per_m2": 0.45, "asymmetry": 0.19}, "O": {"Vzz_1e21_V_per_m2": -1.32, "asymmetry": 0.27, "isotope": "17O", "quadrupole_coupling_size_MHz": 0.819, "highest_NQR_line_MHz": 0.242}, "I1": {"Vzz_1e21_V_per_m2": 7.36, "asymmetry": 0.71, "Vzz_axis": "along a", "isotope": "127I", "quadrupole_coupling_size_MHz": 122, "highest_NQR_line_MHz": 34.0}, "I2": {"Vzz_1e21_V_per_m2": -12.6, "asymmetry": 0.63, "Vzz_axis": "along b", "isotope": "127I", "quadrupole_coupling_size_MHz": 210, "highest_NQR_line_MHz": 59.2}, "I3": {"Vzz_1e21_V_per_m2": 10.4, "asymmetry": 0.49, "Vzz_axis": "at 49° to its shortest bond (to Y)", "isotope": "127I", "quadrupole_coupling_size_MHz": 173, "highest_NQR_line_MHz": 49.7}, "I4": {"Vzz_1e21_V_per_m2": 11.3, "asymmetry": 0.19, "Vzz_axis": "at 64° to its shortest bond (to Y)", "isotope": "127I", "quadrupole_coupling_size_MHz": 188, "highest_NQR_line_MHz": 55.9}}}, "ground_state": {"method": "r²SCAN+rVV10", "program": "dft", "energy_above_hull_meV_per_atom": 0, "magnetic_order": "none"}, "notes_on_the_results": {"notes": ["By Löwdin's projections, I2's p orbital along the axis of Vzz holds 1.78 electrons, and the two across it 1.75 each on average; I3's p orbital along the axis of Vzz holds 1.74 electrons, and the two across it 1.78 each on average; I4's p orbital along the axis of Vzz holds 1.73 electrons, and the two across it 1.78 each on average. These counts move charge from anions to cations, so they compare only between sites with like neighbours, and to about 0.03 electron. In our tests an imbalance of under 0.2 electron followed the gradient poorly.", "At Y1, Y2, Y3, Y4, C1, C2 and O, a coarser mesh of k-points may change the gradient by up to a quarter, or by 0.04 × 10²¹ V/m² where it is small.", "Where the asymmetry is near 1, Vzz's sign and axis say little.", "The remaining notes are on the crystal's structure and ground state.", "The ground state's Fermi level lies about 0.4 eV above a gap of about 1.1 eV, with 2 electrons between them for every 34 atoms."]}, "run_times": {"this_property": ["r²SCAN+rVV10 single point with electric field gradients, 2 runs (34 atoms): 39 s (56 k-points) and 65 s (112 k-points) on 16 vCPUs.", "r²SCAN+rVV10 single point (34 atoms, 112 k-points): 52 s on 16 vCPUs (AMD EPYC).", "Together these used 42 vCPU-minutes."]}}